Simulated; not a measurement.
{"step": "SiI3* → SiI2* + I*", "face": "HfSi(210)", "about": "Part of a network of reactions for the thermal atomic layer deposition of HfSi on itself. The slab was cut from the crystal at rev-vdW-DF2's lattice (a = 6.878, b = 3.778, c = 5.234 Å), and is 6.0 Å thick, with its lowest 42% of atoms held and Si outermost. In rev-vdW-DF2 it had the lowest surface energy of 39 endings of 9 low-index faces that aren't polar, each in its smallest cell, at chemical potentials midway between those of the film's equilibria with its two neighbouring solids. In rev-vdW-DF2's tests of this slab with Cl, CO and an adatom, a finer k-mesh than the energies' moved an energy of adsorption by up to 0.004 eV (0.2%), a wider cell (where the site was the same) by 0.009 eV (0.5%), and more held layers by 0.07 eV (4.1%), where the percentages are of those energies' mean size.", "method": "Plane-wave PAW DFT in our DFT code. rev-vdW-DF2 made the structures and vibrations, from starts that learned potentials proposed, and r²SCAN+rVV10, optB88-vdW and RPBE are single points on those structures. optB88-vdW is close kin to rev-vdW-DF2, so their agreement shows little, and RPBE has no dispersion, so it binds large fragments too weakly. A star marks what is adsorbed. Each fragment is alone in its cell on a clean face, where a film that grows is crowded and rough. Energies are electronic, with no zero-point energy unless they say so. The slab is Hf24Si24, with its lowest 20 atoms held, in a cell of 1.07 nm² by 22.5 Å, with a dipole correction. Its k-mesh is 2×2 shifted for structures and 3×3 for energies, which are extrapolated from a Gaussian smearing of 0.2 eV. Each energy had a search for lower electronic states. rev-vdW-DF2's also tested for a magnet, and the other methods have spin only where it found one. Wavenumbers are with the slab held still, so by the reduced mass the stretch of a bond to one of its atoms is too low, by up to about half where that atom is much the lighter. Reactants and products are each at their lowest found, and apart, from runs that aren't among those timed here. Atoms count as bonded within 1.22 times the sum of their covalent radii plus 0.1 Å, and hollows of different stacking aren't told apart.", "search": "The learned potential PET-MAD began 18 scans and 40 guesses with the bonds half made, and refined the lowest, which it also tried at 24 other places. Another learned potential climbed from 32 copies of the lowest tops. DFT tried 3 of the lowest paths, and a lower one may exist. Moves between sites and conformers are taken to be faster than the step. One calculator jumped between all these structures, which is the likely cause of any warning on its trajectory's energy.", "known_errors": ["Against 15 barriers of small molecules on Ru, Rh, Ir and NiAl, derived from measurements (three are those of functionals that match molecular beams, one of them RPBE), the mean absolute error was 0.41 eV (46% of the mean size) in rev-vdW-DF2, 0.50 (55%) in r²SCAN+rVV10, 0.35 (39%) in optB88-vdW and 0.16 (18%) in RPBE. On average rev-vdW-DF2 put the 7 from the gas 0.56 eV (77%) too low, the 5 splittings on the surface 0.29 eV (31%) too low and the 3 recombinations 0.28 eV (22%) too high. In rev-vdW-DF2, 29 differences between them of over 0.2 eV (0.87 on average) were 58% off, and 86% had the right sign. So rev-vdW-DF2 missed our pass mark (0.2 eV and 25%, with differences under 50% off and 85% right in sign). RPBE met it. Trends between faces are barely tested. No measured case had a halogen, a precursor or a large ligand, or was on Mo or a silicide.", "A random 162 steps were searched again on PET-MAD alone, about three times as hard and from another seed. In rev-vdW-DF2 its top was over 0.1 eV lower (about 14% of a typical barrier) in 24, and that much higher in 11. Only 10 of the lower ones were converged saddles that lead to the products, and those were at most 0.5 eV lower.", "As a test of the program alone, VASP made r²SCAN+rVV10 single points on the same structures for 1099 steps of smaller fragments without spin. Its barriers differed from our DFT code's by a mean 0.004 eV (0.6% of their mean size), and by at most 0.03."], "outcome": "The top is a saddle that was converged on DFT's forces, with a negative curvature along its mode. DFT relaxations from its two sides gave the structures before and after it. Those could stop at 0.05 eV/Å, so either may be a shelf and no true minimum.", "top_above_the_reactants_eV": {"rev-vdW-DF2": 0.02, "r²SCAN+rVV10": 0.02, "optB88-vdW": 0.01, "RPBE": 0.0, "range": "0.02 eV, of values near zero (0.01 eV without RPBE)"}, "reaction_energy_eV": {"rev-vdW-DF2": -0.39, "r²SCAN+rVV10": -0.51, "optB88-vdW": -0.35, "RPBE": -0.51, "range": "0.16 eV, 36% of their mean size (0.16 eV without RPBE)", "signs": "agree"}, "rates": {"about": "By transition-state theory, at kT/h over the highest in free energy of the top and the two sides, with no tunnelling, diffusion or count of equivalent paths. Where two fragments meet, a constant is per site, and is to be multiplied by both coverages. The adsorbate's atoms vibrate harmonically on a rigid slab, with imaginary modes and those under 50 cm⁻¹ raised to that, which understates the entropy of what is loosely bound.", "°C": [200, 300, 400], "forward": {"rev-vdW-DF2_zero_point_change_to_the_top_eV": 0.0, "rev-vdW-DF2_prefactor_over_the_top_at_300_°C_per_s": "1.6e+12", "log10_rate_constant_per_s": {"rev-vdW-DF2": [12.1, 12.1, 12.1], "r²SCAN+rVV10": [12.1, 12.1, 12.1], "optB88-vdW": [12.2, 12.2, 12.2], "RPBE": [12.2, 12.2, 12.2], "range": [0.1, 0.1, 0.1], "range_without_RPBE": [0.1, 0.1, 0.1]}}, "backward": {"rev-vdW-DF2_zero_point_change_to_the_top_eV": -0.01, "rev-vdW-DF2_prefactor_over_the_top_at_300_°C_per_s": "1.6e+12", "log10_rate_constant_per_s": {"rev-vdW-DF2": [7.9, 8.6, 9.2], "r²SCAN+rVV10": [6.7, 7.7, 8.3], "optB88-vdW": [8.5, 9.2, 9.6], "RPBE": [6.8, 7.8, 8.4], "range": [1.8, 1.5, 1.3], "range_without_RPBE": [1.8, 1.5, 1.3]}}}, "in_rev-vdW-DF2": {"apart": {"SiI3*": "I to 1 Hf (×3); Si to 1 Si", "I*": "I to 1 Hf", "SiI2*": "I to 1 Hf (×2); Si to 2 Hf and 1 Si"}, "along_the_path": {"before": {"eV_against_the_top_on_the_structures_mesh": -0.01, "parting_Si2–I4_Å": 2.92, "bonded": "I to 1 Hf (×3); Si to 1 Si"}, "top": {"eV_against_the_top_on_the_structures_mesh": 0.0, "parting_Si2–I4_Å": 3.34, "bonded": "I to 1 Hf (×3); Si to 1 Si"}, "after": {"eV_against_the_top_on_the_structures_mesh": -0.46, "parting_Si2–I4_Å": 3.98, "bonded": "I to 1 Hf (×3); Si to 2 Hf and 1 Si"}}, "at_the_top": {"bonds_to_the_slab_Å": {"I1–Hf(s)": [2.93], "Si2–Si(s)": [2.42], "I3–Hf(s)": [2.9], "I4–Hf(s)": [2.83]}, "own_bonds_Å": {"I1–Si2": 2.81, "Si2–I3": 2.81}, "bader_charge_e": -0.88, "bader_charges_e": {"I1": -0.43, "Si2": 0.48, "I3": -0.43, "I4": -0.49}, "work_function_eV": {"clean": 4.4, "with_it": 4.77}, "d_band_centre_of_the_bonded_atoms_when_clean_eV": 1.36, "largest_move_of_a_slab_atom_Å": 0.21, "wavenumbers_cm-1": "2i 21 26 29 35 59 93 99 112 162 175 240", "structure_Å": "I1 0.00 0.00 2.62; Si2 -0.83 -2.65 2.16; I3 -3.56 -3.15 2.60; I4 2.18 -4.06 2.53; Hf(s) 0.27 0.15 -0.29; Si(s) -1.37 -2.07 -0.12; Hf(s) -3.72 -3.37 -0.29; Hf(s) 2.61 -4.50 -0.23"}}, "notes": ["Past the top further bonds part, to give SiI* + 2 I*, so the path doesn't end at the equation's products, and any backward rate follows only from detailed balance."], "run_times": ["a search for a fragment's poses with the learned potential PET-MAD (52 atoms): 288 s on 16 vCPUs (Intel Xeon).", "a search for a step's saddles with the learned potential PET-MAD (52 atoms): 346 s on 16 vCPUs (AMD EPYC).", "rev-vdW-DF2 search for a saddle and its ends in our DFT code, with the learned potential PET-MAD choosing the steps (52 atoms): 912 s on 16 vCPUs (Intel Xeon).", "rev-vdW-DF2 relaxation of a slab in our DFT code (48 atoms): 69 s on 16 vCPUs (Intel Xeon).", "rev-vdW-DF2 single point on a slab in our DFT code, with a search for lower electronic states, 3 runs (48 to 52 atoms): 25 to 483 s each on 16 vCPUs (Intel Xeon).", "r²SCAN+rVV10 single point on a slab in our DFT code, with a search for lower electronic states, 2 runs (48 to 52 atoms): 90 to 194 s each on 16 vCPUs (AMD EPYC, Intel Xeon).", "optB88-vdW single point on a slab in our DFT code, with a search for lower electronic states, 2 runs (48 to 52 atoms): 50 to 53 s each on 16 vCPUs (AMD EPYC, Intel Xeon).", "RPBE single point on a slab in our DFT code, with a search for lower electronic states, 2 runs (48 to 52 atoms): 24 to 83 s each on 16 vCPUs (AMD EPYC, Intel Xeon).", "searches for saddles and their ends with a learned potential, and not DFT (52 atoms): 27 s on one shared H100.", "rev-vdW-DF2 force constants of an adsorbate by finite differences in our DFT code (52 atoms): 192 s on 16 vCPUs (AMD EPYC)."]}